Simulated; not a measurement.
{"formula": "AuInSe2", "space_group": "P-42_1m", "property": "orbital make-up of the electronic states", "method": {"name": "r²SCAN+rVV10, with Löwdin's projections of the states", "program": "our DFT code", "known_error": "In our tests on 61 crystals, our DFT code and VASP agreed within 0.05 eV on a centre and 1 point on a share nine times in ten, but another choice of orbitals often changes a share by 10 to 60% of itself, and typically moves a centre by 0.1 eV, or by 0.3 for an early metal's d and 0.7 for a metal's p."}, "notes": ["Our DFT code projects the states on free atoms' orbitals, made orthogonal by Löwdin's method, and our own script averages over energy, so counts and shares are approximate.", "A shell's centre is the mean energy of the middle 80% of its filled states, over all its element's atoms, and its marks are the means around their 10% and 90% points. Its count includes its share of the bonds, so a formally empty shell has one too.", "Energies are from the valence-band top, and states are counted down to −12 eV, or −17 for In 5s, In 5p and Se 4p. A shell may have gaps between its marks, so its centre is a mean and needn't be a level. Weight in a distant band can pull a mark far out, and the centre too.", "The shares of the highest filled and the lowest empty state are means over any states that are degenerate with them. Those within 0.3 eV can differ, since a flatter band nearby can outweigh that state.", "The rest of the states lies in shells that aren't named, such as most elements' outer s, or in no orbital, as between the atoms. Most metals' empty p shells aren't projected on, so their neighbours' counts and shares take in part of that weight.", "These states are calculated without spin–orbit coupling, which would split Au 5d, In 5p and Se 4p.", "The remaining notes are on the crystal's structure and ground state.", "The gap in r²SCAN+rVV10 is typically 20 to 30% too narrow, by our tests.", "With spin–orbit coupling a gap in r²SCAN+rVV10 is usually too narrow, so it needn't be nearer the real one than the gap without."], "caution": "The crystal's structure or ground state is in some doubt; see the notes after the results.", "values": {"filled_shells": {"Au 5d": {"electrons_per_atom": 9.6, "centre_eV": -2.69, "lower_mark_eV": -4.4, "upper_mark_eV": -1.1}, "In 5s": {"electrons_per_atom": 1.1, "centre_eV": -5.52, "lower_mark_eV": -11.1, "upper_mark_eV": -2.2}, "In 5p": {"electrons_per_atom": 1.6, "centre_eV": null, "lower_mark_eV": null, "upper_mark_eV": -1.0}, "Se 4p": {"electrons_per_atom": 4.5, "centre_eV": -2.52, "lower_mark_eV": -5.2, "upper_mark_eV": -0.5}}, "shares_within_0.3_eV_of_the_valence_band_top_percent": {"Se 4p": 58, "Au 5d": 25, "In 5p": 3, "In 5s": 1, "the rest": 13}, "shares_within_0.3_eV_of_the_conduction_band_bottom_percent": {"In 5s": 37, "Se 4p": 36, "In 5p": 7, "Au 5d": 6, "the rest": 14}, "shares_of_the_highest_filled_state_percent": {"Se 4p": 53, "Au 5d": 26, "In 5s": 2, "In 5p": 1, "the rest": 17}, "shares_of_the_lowest_empty_state_percent": {"In 5s": 37, "Se 4p": 34, "Au 5d": 12, "the rest": 17}}, "structure": {"cell": {"a": 5.818, "c": 6.338}, "sites": [["Au", "2c", 0, 0.5, 0.3031], ["In", "2a", 0, 0, 0], ["Se", "4e", 0.2077, 0.7077, 0.742]], "relaxed_in": "r²SCAN+rVV10", "starting_structure": "a calculated one from the Alexandria database"}, "ground_state": {"method": "r²SCAN+rVV10", "program": "our DFT code", "energy_above_hull_meV_per_atom": 23, "magnetic_order": "none"}, "notes_on_the_results": {"notes": ["Part of In 5p lies far down, among the s bands, which pull its lower mark down to −12.8 eV, and can pull its centre too, which comes out at −4.83 eV, so neither is given as a value.", "The remaining notes are on the crystal's structure and ground state.", "Another structure of this formula, one from OQMD in space group I-42m, lies 7 meV per atom below the crystal."]}, "run_times": {"this_property": ["Our DFT code, r²SCAN+rVV10 single point with density of states (8 atoms, 100 k-points, 900-point k-mesh for the density of states): 21 s on 16 vCPUs (AMD EPYC)."]}}